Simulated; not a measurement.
{"material": "amorphous Ga₀.₇Al₀.₃O₁.₅ on GaN", "family": "amorphous insulators on GaN and silicon carbide", "design": {"channel": "GaN", "host": "Ga", "guest": "Al", "share": 0.3, "nitrogen": 0}, "what": "band alignment of amorphous Ga₀.₇Al₀.₃O₁.₅ on GaN(0001)", "method": "The line-up is the mean of 10 stacks in r²SCAN, and the insulator's edges are the median of 6 vibrating cells in dielectric-dependent PBE0. All were quenched with the learned potential PET-MAD. The channel's edges are HSE06's, with spin–orbit coupling. The code is our DFT code, but for the channel's lattice and spin–orbit shift and the permittivity, which are VASP's. The interfaces are abrupt, with no interlayer. A stack has a gap if r²SCAN gives it over 0.3 eV at its one k-point. The others are averaged in, and the barriers are unsound if they are the majority. The optical permittivity is from r²SCAN in VASP.", "check_against_measurements": {"summary": "Barriers for holes were compared with 18 photoemission values from three groups, mostly of simple oxides on GaN. A change of insulator within one group's values was 0.63 eV off, against 1.03 eV for predicting no change, but among the metal oxides alone it was hardly better than predicting no change. Barriers for electrons failed the same check (1.6 eV off, no better than no change), and oxynitrides, the interface's own dipole and the other properties are unchecked.", "properties": {"barrier for holes": {"bar": "missed, with an error in a change of 0.63 eV, where 0.5 was allowed and predicting no change gives 1.03", "least_change_taken_as_resolved": "0.65 eV"}}, "failed": {"barrier for electrons": "an error in a change of 1.63 eV, against a bar of 0.50 and 1.60 for predicting no change"}}, "known_limit": "Against 12 measured cases on GaN and SiC, ten of this method's conduction edges were within about 0.8 eV, as often high as low. MgO's was about 3 eV too low, and that of an oxide of Al and Ti 1.5 eV too high. So a change in the barrier for electrons between insulators was no better than predicting none.", "caveats": ["By our own rule, a cell is partly crystallised if its cations' strongest Bragg peak is over half a perfect crystal's. Glassy ones have 0.15 to 0.4 of it, and some lie between.", "The hybrid's gaps of these glasses can miss those of real films by about 2 eV either way. Silica's is 9.9 eV against a measured 8.9 (Afanas'ev and Stesmans, 2000), and MgO's barriers on GaN are 2.3 eV for holes and 0.1 for electrons, against a measured 1.2 and 2.8 (Supardan and colleagues, 2019)."], "against_photoemission": "This very pair wasn't compared. In the check's Ga₂O₃ on GaN, the insulator's conduction edge over the channel's valence edge is 0.38 eV below one group's measured value, and the barrier for holes is within 0.1 eV of one group's measured value. This design may miss by another amount.", "percent_of_stacks_with_a_gap": 100.0, "channel_gap_ev": 3.154, "values": {"electron_barrier_ev": 1.011, "hole_barrier_ev": 1.213, "insulator_gap_ev": 5.378, "density_g_cm3": 4.323, "optical_permittivity": 3.113}, "standard_errors_of_sampling": {"electron_barrier_ev": 0.126, "hole_barrier_ev": 0.122, "insulator_gap_ev": 0.1, "density_g_cm3": 0.095, "optical_permittivity": 0.06}, "partly_crystallised_but_counted_with_the_rest": {"stacks": "0 of 10", "cells_of_the_glass": "0 of 6"}, "definitions": "The barrier for holes is the channel's valence edge less the insulator's, and that for electrons is the insulator's conduction edge less the channel's. By our own rule, the glass's valence edge passes over one filled level for every 20 anions, which in oxides usually puts it 0.2 to 0.7 eV under the highest, and with nitrogen can put it further. Its conduction edge passes over up to as many empty levels that are spread over fewer than ten atoms.", "run_times": ["r²SCAN and HSE06 on the channel's crystal in our DFT code (4 atoms): 11 s on 16 vCPUs (Intel Xeon).", "melt, quench and vibrations of the glass with PET-MAD, 6 runs (125 atoms): 1,262 to 3,240 s each on 4 vCPUs (AMD EPYC, Intel Xeon).", "r²SCAN relaxation of the glass in our DFT code, 6 runs (125 atoms): 113 to 561 s each on 16 vCPUs (AMD EPYC, Intel Xeon).", "levels of the glass in our DFT code, once with HSE06 and twice with dielectric-dependent PBE0, 6 runs (125 atoms): 274 to 1,217 s each on 16 vCPUs (AMD EPYC, Intel Xeon).", "melt and quench of the insulator on the channel with PET-MAD, 10 runs (302 atoms): 738 to 2,242 s each on 16 vCPUs (AMD EPYC, Intel Xeon).", "r²SCAN relaxation of the stack in our DFT code, 10 runs (392 atoms): 345 to 750 s each on 16 vCPUs (AMD EPYC, Intel Xeon)."]}